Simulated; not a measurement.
{"formula": "KHfH2Cl8", "space_group": "P-1", "property": "band gap", "method": {"name": "HSE06, without phonons or spin–orbit coupling, but for the values that name the coupling", "program": "dft", "known_error": "We have no test on such magnets, and in our tests on 44 magnetic insulators of 3d metals HSE06 missed the measured gap by 0.7 eV on average."}, "notes": ["The least direct gap is taken within one spin.", "HSE06's band edges were sought on its k-mesh, at points where the ground state's bands lie at or near their edges, and where its own levels pointed to a narrower gap. So a place that symmetry doesn't fix is usually taken from those bands, and is only rough.", "That is with the moments along c, and is only an estimate, since a magnet's band edges may be other states in the two methods.", "Coordinates of k are in the reciprocal axes of the conventional cell.", "The remaining notes are on the crystal's structure and ground state.", "r²SCAN+rVV10 can choose the wrong magnetic order, or give one to a crystal that really has none."], "caution": "The crystal's structure or ground state is in some doubt; see the notes after the results.", "values": {"band_gap_eV": 1.94, "gap_type": "between opposite spins", "valence_top_at": "Γ", "conduction_bottom_at": "zone-boundary point k = (0.5, 0, 0)", "least_direct_gap_eV": 1.99, "least_direct_gap_at": "near k = (−0.32, 0.28, 0.3)", "band_gap_with_spin_orbit_eV": 1.94, "sizes_of_the_largest_moments_within_atomic_spheres_μB": {"Cl": 0.39}}, "structure": {"cell": {"a": 6.137, "b": 7.686, "c": 7.29, "alpha": 69.99, "beta": 83.73, "gamma": 80.72}, "sites": [["K", "1a", 0, 0, 0], ["Hf", "1g", 0, 0.5, 0.5], ["H", "2i", 0.3186, 0.3139, 0.122], ["Cl", "2i", 0.1399, 0.5686, 0.159], ["Cl", "2i", 0.1622, 0.1792, 0.5667], ["Cl", "2i", 0.3418, 0.5911, 0.5819], ["Cl", "2i", 0.41, 0.1544, 0.1042]], "relaxed_in": "r²SCAN+rVV10", "starting_structure": "a calculated one from the Alexandria database"}, "ground_state": {"method": "r²SCAN+rVV10", "program": "dft", "energy_above_hull_meV_per_atom": 86, "band_gap_eV": 1.04, "band_gap_with_spin_orbit_eV": 1.03, "magnetic_order": "ferromagnetic", "kind_of_order_is_decided_in_this_method": false}, "notes_on_the_results": {"notes": ["The valence top is in the majority spin, and the conduction bottom in the other.", "Spin–orbit coupling doesn't change the gap in r²SCAN+rVV10 on this structure, and so is taken not to change HSE06's.", "The remaining notes are on the crystal's structure and ground state.", "The crystal's relaxation moved far from the starting structure.", "The magnetic order is undecided, since the lowest states are too close to rank with confidence."]}, "run_times": {"this_property": ["HSE06 single point with band energies (12 atoms, 24 k-points, bands at 6 k-points, spin-polarised): 42 s on 16 vCPUs (Intel Xeon)."]}}